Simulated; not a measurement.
{"formula": "Zr9V4S", "space_group": "Cmcm", "property": "a calculation that gave no result", "of": {"calculation": "the vibrations' shifts with pressure"}, "method": {"name": "the vibrations' shifts with pressure, for the crystal as relaxed in r²SCAN", "program": "dft"}, "notes": ["The remaining notes are on the crystal's structure and ground state.", "r²SCAN can give a metal moments that are too large, or that the real one lacks, and can choose the wrong order."], "caution": "The crystal's structure or ground state is in some doubt; see the notes after the results.", "structure": {"cell": {"a": 8.376, "b": 15.443, "c": 8.609}, "sites": [["Zr", "4c", 0, 0.4458, 0.25], ["Zr", "8f", 0, 0.194, 0.5391], ["Zr", "8g", 0.1947, 0.2681, 0.25], ["Zr", "16h", 0.1984, 0.4045, 0.5568], ["V", "4a", 0, 0, 0], ["V", "4c", 0, 0.1008, 0.25], ["V", "8g", 0.1631, 0.9488, 0.25], ["S", "4c", 0, 0.6842, 0.25]], "relaxed_in": "r²SCAN", "starting_structure": "a calculated one from the Materials Project"}, "ground_state": {"method": "r²SCAN", "program": "dft", "energy_above_hull_meV_per_atom": 44, "magnetic_order": "antiferromagnetic", "kind_of_order_is_decided_in_this_method": false}, "notes_on_the_results": {"notes": ["It was stopped before it finished.", "The remaining notes are on the crystal's structure and ground state.", "The crystal's relaxation began in space group P6_3/mmc with 28 atoms in the primitive cell, and didn't keep that symmetry.", "The magnetic order is undecided, since the lowest states are too close to rank with confidence."]}, "run_times": {"this_calculation": ["r²SCAN relaxation in a fixed cell, 10 runs (56 atoms, 90 k-points, spin-polarised): from 5.1 min (3 steps) to 8.6 min (5 steps) on 16 vCPUs (AMD EPYC), summing to 70 min.", "r²SCAN finite-difference Γ-point phonons with their ground state, unfinished (56 atoms, 90 k-points, spin-polarised): 13 h on 32 vCPUs (Intel Xeon).", "Together these used 419 vCPU-hours."]}}